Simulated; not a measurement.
{"reaction": "GaCl2(OtBu) → GaCl(OtBu) + Cl", "what": "Loss of Cl from (tert-butoxo)dichlorogallium as a radical, in the gas", "ligands": {"OtBu": "tert-butoxo"}, "about": "Each species is calculated as one uncharged molecule in vacuum, in its lowest form found, whatever its form in a real solid, liquid or vapour. Molecules are chosen to fill series, and some have never been made.", "series": ["Loss of Cl from MCl2(OtBu) as a radical, in the gas", "Loss of X from Ga(OtBu)X2 as a radical, in the gas", "Loss of Cl from GaCl2Z as a radical, in the gas"], "method": {"program": "The DFT code, in Gaussian basis sets, with all electrons and scalar relativity (X2C).", "structures": "Shapes, conformers and spins were searched with the learned potential OrbMol-v2. The lowest few of each spin were then relaxed in PBE0-D3(BJ), which also gave the harmonic vibrations. That used x2c-TZVPPall on C and H, and the energies' basis on other atoms.", "energies": "Single points on those structures, each with a search for lower electronic states, in x2c-TZVPPall (quadruple zeta from K on) with added diffuse functions, and with no counterpoise correction. Open shells are unrestricted, and so is a singlet where that lowers it. Each species has the spin that is lowest in ωB97M-V, which is the main method. ωB97M(2) is a double hybrid.", "CCSD(T)": "On restricted Hartree–Fock orbitals, in x2c-TZVPPall, plus MP2's change on going to x2c-QZVPPall with added diffuse functions. Hf to Hg instead have cc-pwCVTZ-PP and cc-pwCVQZ-PP, with core potentials. The valence is correlated, with any shells just under it, and the rest is frozen. It isn't extrapolated to a complete basis.", "thermal_terms": "An ideal gas at 1 bar, of rigid rotors with PBE0-D3(BJ)'s unscaled harmonic vibrations. The entropy of modes under about 100 cm⁻¹ is damped by Grimme's formula. Only one conformer counts, so entropies and free energies of floppy molecules are rough. All the methods share these terms, and the spin–orbit shift.", "charges_and_bond_orders": "Intrinsic charges and spin populations come from the DFT code's own form of intrinsic atomic orbitals, and bond orders are Wiberg–Mayer indices in similar orbitals.", "spin_orbit_coupling": "Only degenerate radicals' first-order lowering is counted, from their PBE0 orbitals, or for a free atom from the DFT code's built-in PBE atom."}, "check_against_measurements": "This reaction counts as unchecked, as the check had too few cases like it. On 36 measured main-group bond enthalpies (nearly all to H, halogens or alkyls, and none of them to Ga or In), ωB97M-V is off by a mean of 10 kJ/mol (3.1%), and passes the marks that were set beforehand.", "check_of_the_search": "Of 139 random reactions that were searched again, with 2.5 times the effort and other random starts, 0 of 263 species and 2 of 32 saddles came out over 4 kJ/mol lower. The largest fall in a barrier was 41 kJ/mol (13%). The reaction enthalpies moved by a mean of 0.1 kJ/mol (0.04%). That leaves out 1 whose repeat hadn't ended.", "products_less_reactants": {"enthalpy_at_298_K_kJ_per_mol": {"ωB97M-V": 408.8, "PBE0-D3(BJ)": 402.1, "r²SCAN-D4": 401.2, "ωB97M(2)": 410.8, "CCSD(T)": 410.7}, "agreement": "The 5 values agree on its sign. They span 10 kJ/mol, or 2% of ωB97M-V's.", "its_parts_kJ_per_mol": {"ωB97M-V electronic energy": 416.0, "spin–orbit shift": -3.7, "PBE0-D3(BJ) zero-point energy": -5.9, "heating to 298 K": 2.4}, "PBE0-D3(BJ)_entropy_at_298_K_J_per_mol_K": 140, "ωB97M-V_Gibbs_energy_at_1_bar_kJ_per_mol": {"298 K": 367, "500 K": 339, "700 K": 310}, "D3(BJ)_dispersion's_part_of_PBE0's_value_kJ_per_mol": 6.6}, "the_broken_bond_in_PBE0-D3(BJ)": {"ligand": "Cl", "distances_Å": {"Ga–Cl": 2.12}, "bond_order": 0.95, "relaxed_force_constant_N_per_m": 248, "ligand's_intrinsic_charge_e": -0.31, "ligand's_Bader_charge_e": -0.57, "electronic_energy_to_part_the_unrelaxed_fragments_kJ_per_mol": 412, "their_relaxation_afterwards_kJ_per_mol": {"the rest": -4, "the ligand": 0}}, "ceilings_on_the_rate": {"method": "A rough ceiling, as no path was searched: the equilibrium constant, times the rate at which the two products would rejoin if every collision of hard spheres 5 Å across did so, and at most kT/h. A barrier to rejoining, a change of spin or the need to line up makes the real rate lower, perhaps by powers of ten. It's the forward rate alone, in the high-pressure limit, so a small molecule at a reactor's pressure can be far slower, and a surface far faster. The rates aren't checked against measurements, and an error of 10 kJ/mol changes one 8-fold at 300 °C. The methods share their entropies, whose error can be tenfold too, and isn't in the spread.", "200 °C": {"log10_of_the_rate_per_s": {"ωB97M-V": -27.9, "PBE0-D3(BJ)": -27.2, "r²SCAN-D4": -27.1, "ωB97M(2)": -28.2, "CCSD(T)": -28.2}, "spread_across_methods_in_powers_of_ten": 1.1, "in_ωB97M-V": {"set_by": "the products' parting", "ΔH_kJ_per_mol": 409, "log10_of_the_prefactor_of_exp(−ΔH/RT)_per_s": 17.2}}, "300 °C": {"log10_of_the_rate_per_s": {"ωB97M-V": -20.1, "PBE0-D3(BJ)": -19.5, "r²SCAN-D4": -19.4, "ωB97M(2)": -20.3, "CCSD(T)": -20.3}, "spread_across_methods_in_powers_of_ten": 0.9, "in_ωB97M-V": {"set_by": "the products' parting", "ΔH_kJ_per_mol": 409, "log10_of_the_prefactor_of_exp(−ΔH/RT)_per_s": 17.2}}, "400 °C": {"log10_of_the_rate_per_s": {"ωB97M-V": -14.6, "PBE0-D3(BJ)": -14.1, "r²SCAN-D4": -14.0, "ωB97M(2)": -14.7, "CCSD(T)": -14.7}, "spread_across_methods_in_powers_of_ten": 0.7, "in_ωB97M-V": {"set_by": "the products' parting", "ΔH_kJ_per_mol": 409, "log10_of_the_prefactor_of_exp(−ΔH/RT)_per_s": 17.1}}}, "species": [{"species": "GaCl2(OtBu)", "name": "(tert-butoxo)dichlorogallium", "formula": "C4H9Cl2GaO", "spin": "singlet", "starts_relaxed": {"by the learned potential": 32, "by DFT, until clearly higher": 1}, "in_PBE0-D3(BJ)": {"bonds_to_the_centre": [{"ligand": "Cl", "count": 1, "distances_Å": {"Ga–Cl": 2.107}, "bond_order": 1.01, "relaxed_force_constant_N_per_m": 265, "ligand's_intrinsic_charge_e": -0.29}, {"ligand": "Cl", "count": 1, "distances_Å": {"Ga–Cl": 2.12}, "bond_order": 0.95, "relaxed_force_constant_N_per_m": 248, "ligand's_intrinsic_charge_e": -0.31}, {"ligand": "OtBu", "count": 1, "distances_Å": {"Ga–O": 1.748}, "bond_order": 0.9, "relaxed_force_constant_N_per_m": 405, "ligand's_intrinsic_charge_e": -0.36}], "angles_degrees": {"Cl–Ga–Cl": [118], "Cl–Ga–O": [116, 126]}, "centre's_charge_e": {"intrinsic": 0.96, "Bader": 1.71}, "dipole_moment_D": 2.4, "highest_filled_level_eV": -8.42, "orbital_gap_eV": 6.89, "zero_point_energy_kJ_per_mol": 337.3, "entropy_at_298_K_J_per_mol_K": 438, "strongest_harmonic_infrared_bands_[cm⁻¹,km/mol]": [[452, 95], [998, 179], [1214, 137], [1393, 46], [3140, 65]], "atoms_Å": "Ga 0.000 0.000 0.000; Cl -1.226 1.706 0.159; Cl 1.784 0.165 -1.134; C 0.217 -3.278 -0.538; C 0.089 -2.713 0.869; C 1.452 -2.572 1.527; C -0.824 -3.587 1.713; O -0.562 -1.436 0.823; H 0.646 -4.281 -0.514; H -0.765 -3.336 -1.010; H 0.868 -2.653 -1.153; H 1.346 -2.129 2.519; H 2.113 -1.942 0.927; H 1.932 -3.546 1.637; H -0.939 -3.159 2.710; H -1.810 -3.657 1.253; H -0.411 -4.593 1.810"}}, {"species": "GaCl(OtBu)", "name": "(tert-butoxo)chlorogallium", "formula": "C4H9ClGaO", "spin": "doublet", "⟨S²⟩_in_ωB97M-V": 0.754, "starts_relaxed": {"by the learned potential": 32, "by DFT, until clearly higher": 2}, "in_PBE0-D3(BJ)": {"bonds_to_the_centre": [{"ligand": "Cl", "count": 1, "distances_Å": {"Ga–Cl": 2.162}, "bond_order": 1.03, "relaxed_force_constant_N_per_m": 202, "ligand's_intrinsic_charge_e": -0.31}, {"ligand": "OtBu", "count": 1, "distances_Å": {"Ga–O": 1.79}, "bond_order": 0.94, "relaxed_force_constant_N_per_m": 303, "ligand's_intrinsic_charge_e": -0.34}], "angles_degrees": {"Cl–Ga–O": [114]}, "centre's_charge_e": {"intrinsic": 0.65, "Bader": 1.14}, "centre's_intrinsic_spin_population": 0.67, "dipole_moment_D": 3.34, "highest_filled_level_eV": -6.5, "orbital_gap_eV": 2.98, "zero_point_energy_kJ_per_mol": 331.4, "entropy_at_298_K_J_per_mol_K": 413, "strongest_harmonic_infrared_bands_[cm⁻¹,km/mol]": [[388, 50], [978, 99], [1216, 122], [3112, 65], [3139, 53]], "atoms_Å": "Ga 0.000 0.000 0.000; Cl -0.438 -0.221 2.106; C -2.410 2.133 -2.537; C -1.165 1.295 -2.274; C 0.089 2.100 -2.583; C -1.201 0.019 -3.104; O -1.209 0.976 -0.890; H -2.461 2.426 -3.587; H -2.394 3.033 -1.921; H -3.306 1.562 -2.288; H 0.110 2.413 -3.628; H 0.985 1.500 -2.395; H 0.130 2.990 -1.953; H -1.237 0.243 -4.172; H -0.307 -0.584 -2.916; H -2.080 -0.574 -2.844"}}, {"species": "Cl", "name": "chlorine atom", "formula": "Cl", "smiles": "[Cl]", "spin": "doublet", "⟨S²⟩_in_ωB97M-V": 0.752}], "run_times": ["search over shapes, conformers and spins, with the learned potential OrbMol-v2, 2 runs (16 to 17 atoms): 40 to 85 s each on 4 vCPUs (AMD EPYC, Intel Xeon).", "PBE0-D3(BJ) relaxations and vibrations, in the DFT code, 2 runs (16 to 17 atoms): 157 to 214 s each on 8 vCPUs (AMD EPYC).", "single points in four functionals, with PBE0's charges and bond orders, in the DFT code, 2 runs (16 to 17 atoms): 76 to 133 s each on 8 vCPUs (AMD EPYC).", "PBE0-D3(BJ) relaxations and vibrations, in the DFT code (1 atoms): 5 s on 4 vCPUs (Intel Xeon).", "single points in four functionals, with PBE0's charges and bond orders, in the DFT code (1 atoms): 7 s on 4 vCPUs (Intel Xeon).", "CCSD(T) in a triple-zeta basis, and MP2 in a quadruple-zeta one, in the DFT code (17 atoms): 439 s on 16 vCPUs (AMD EPYC).", "CCSD(T) in a triple-zeta basis, and MP2 in a quadruple-zeta one, in the DFT code, in which at least one calculation stopped for want of memory (16 atoms): 135 s on 16 vCPUs (AMD EPYC).", "CCSD(T) in a triple-zeta basis, and MP2 in a quadruple-zeta one, in the DFT code (16 atoms): 655 s on 32 vCPUs (AMD EPYC).", "CCSD(T) in a triple-zeta basis, and MP2 in a quadruple-zeta one, in the DFT code (1 atoms): 4 s on 4 vCPUs (AMD EPYC).", "PBE0-D3(BJ) single points of the two unrelaxed fragments, in the DFT code (16 atoms): 11 s on 4 vCPUs (AMD EPYC)."]}